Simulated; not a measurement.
{"formula": "YbRuIrSi2", "space_group": "I-4m2", "property": "Mössbauer parameters", "of": {"nucleus": "99Ru"}, "method": {"name": "r²SCAN", "program": "dft", "known_error": "In our tests its isomer shifts missed 11 measured ones by 0.06 mm/s on average, of a range of 1.9."}, "notes": ["The parameters are for atoms at rest. Velocities are for the γ ray of 89.4 keV. The coupling is eQVzz, for the excited level's tabulated quadrupole moment Q of +231 mb (Stone, IAEA, INDC(NDS)-0833, 2021).", "The hyperfine field rests on the calculated magnetic order, leaves out its orbital and dipolar parts, which can be as large, and isn't given as a value. In our tests on two oxides, with parallel spins, it was 0.9 and 2.9 times the measured one.", "The isomer shift is against Ru metal, from the density at the nucleus by a straight line that is fitted to the measured shifts of 11 sites. Four of those are complex ions, which we calculated in salts of our own choice. We haven't compared this nucleus's calculated couplings with measured ones.", "Spin–orbit coupling is left out, which can move the gradients at and beside Yb and Ir. In our tests it moved some heavy elements' by next to nothing, and Bi's in Bi₂Se₃ by over half.", "The gradients are those of the magnetic state, whose order, uneven filling of the orbitals or slight distortion can give a site a gradient or an asymmetry that the structure's symmetry forbids.", "The remaining notes are on the crystal's structure and ground state.", "r²SCAN binds trivalent Yb too weakly, by about 0.6 eV for each Yb atom beyond its usual error, and divalent YbCl₂ by 0.4, in our tests against measurement. It also puts Yb's filled 4f levels too high, which narrows the gap of a compound of divalent Yb or closes it."], "caution": "The crystal's structure or ground state is in some doubt; see the notes after the results.", "structure": {"cell": {"a": 4.115, "c": 9.699}, "sites": [["Yb", "2a", 0, 0, 0], ["Ru", "2c", 0, 0.5, 0.25], ["Ir", "2d", 0, 0.5, 0.75], ["Si", "4e", 0, 0, 0.3715]], "relaxed_in": "r²SCAN", "starting_structure": "a calculated one from the Open Quantum Materials Database"}, "values": {"sites": {"Ru": {"isomer_shift_mm_per_s": -0.34, "quadrupole_coupling_mm_per_s": 0.18, "Vzz_1e21_V_per_m2": 2.36, "asymmetry": 0, "Vzz_axis": "along c", "contact_hyperfine_field_T": null}}}, "ground_state": {"method": "r²SCAN", "program": "dft", "energy_above_hull_meV_per_atom": 0, "magnetic_order": "ferromagnetic"}, "notes_on_the_results": {"notes": ["At Ru the calculation gives a contact hyperfine field of −0.6 T, counted as positive along the crystal's net spin moment.", "By Löwdin's projections, Ru's d orbitals hold 7.56 electrons, and dxy + dx²−y² − (dxz + dyz)/2 − dz² is −0.21, with z along the axis of Vzz. These counts move charge from anions to cations, so they compare only between sites with like neighbours, and to about 0.03 electron. A positive imbalance makes Vzz more positive, but uneven p orbitals, which aren't counted, often outweigh it.", "The remaining notes are on the crystal's structure and ground state.", "DFT often gives a metal weak moments that the real one lacks, so this one's may not be real.", "Spin–orbit coupling takes the ground state's density of states at the Fermi level from 0.82 to 1.41 per eV per atom. So large a change may come from a sharp peak, and is then unreliable.", "Spin–orbit coupling takes the ground state's largest spin moment from 0.33 to 0.21 μB."]}, "run_times": {"this_property": ["r²SCAN single point with electric field gradients (5 atoms, 4,800 k-points, spin-polarised): 5.8 min on 16 vCPUs (Intel Xeon).", "r²SCAN single point with electric field gradients (5 atoms, 2,304 k-points, spin-polarised): 12 min on 4 vCPUs (Intel Xeon).", "r²SCAN single point (5 atoms, 1,152 k-points, spin-polarised): 5.4 min on 4 vCPUs (Intel Xeon).", "Together these used 2.7 vCPU-hours."]}}